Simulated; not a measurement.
{"formula": "Ba2Nb3WO12", "space_group": "R-3m", "property": "electric field gradients and quadrupole couplings", "method": {"name": "r²SCAN+U (U = 3 eV on W)", "program": "dft", "known_error": "In our tests on 74 crystals, none a known magnet or with a U, 83 quadrupole couplings lay typically 10% from the measured ones, but small ones can be far off, and in four salts with nearly degenerate d orbitals Fe's Mössbauer splittings were mostly 1.6 to 3 times too large."}, "notes": ["The gradients are for atoms at rest. Vzz is the tensor's principal value of largest size. A coupling is the size of eQVzz/h, for the isotope's tabulated quadrupole moment Q (Stone, IAEA, INDC(NDS)-0833, 2021). A site's number counts its element's sites in the structure's order.", "Spin–orbit coupling is left out, which can move the gradients at and beside W. In our tests it moved some heavy elements' by next to nothing, and Bi's in Bi₂Se₃ by over half.", "We haven't compared a gradient at W with measurement, so the known error doesn't cover it.", "The gradients are those of the magnetic state, whose order, uneven filling of the orbitals or slight distortion can give a site a gradient or an asymmetry that the structure's symmetry forbids. Where it makes a site's atoms differ, the largest is given. An NQR line leaves out the hyperfine field of that order, which would split it.", "The remaining notes are on the crystal's structure and ground state.", "The gap in r²SCAN+U may be too narrow, but a U on Mo or W can also open a gap in a crystal that is really a metal.", "The magnetic orders were compared without spin–orbit coupling, which is strong on W, and can change which is lowest.", "r²SCAN+U can choose the wrong magnetic order, or give one to a crystal that really has none.", "A U can give moments to a compound with one d electron that really has none, as it does the metal SrVO₃, and VO₂, whose ions really pair."], "caution": "The crystal's structure or ground state is in some doubt; see the notes after the results.", "structure": {"cell": {"a": 7.42, "c": 17.767}, "sites": [["Ba", "6c", 0, 0, 0.3267], ["Nb", "9d", 0.5, 0, 0.5], ["W", "3a", 0, 0, 0], ["O", "18h", 0.1225, 0.8775, 0.1931], ["O", "18h", 0.1293, 0.8707, 0.9413]], "relaxed_in": "r²SCAN+U (U = 3 eV on W)", "starting_structure": "a calculated one from the Alexandria database"}, "values": {"sites": {"Ba": {"Vzz_1e21_V_per_m2": -1.89, "asymmetry": 0.0, "isotope": "137Ba", "quadrupole_coupling_size_MHz": 10.8, "highest_NQR_line_MHz": 5.39}, "Nb": {"Vzz_1e21_V_per_m2": -4.69, "asymmetry": 0.01, "Vzz_axis": "at 51° to its shortest bond (to O)", "isotope": "93Nb", "quadrupole_coupling_size_MHz": 36.3, "highest_NQR_line_MHz": 6.05}, "W": {"Vzz_1e21_V_per_m2": -21.8, "asymmetry": 0.0}, "O1": {"Vzz_1e21_V_per_m2": -0.45, "asymmetry": 0.66, "isotope": "17O", "quadrupole_coupling_size_MHz": 0.277, "highest_NQR_line_MHz": 0.077}, "O2": {"Vzz_1e21_V_per_m2": 2.41, "asymmetry": 0.37, "isotope": "17O", "quadrupole_coupling_size_MHz": 1.49, "highest_NQR_line_MHz": 0.436}}}, "ground_state": {"method": "r²SCAN+U", "program": "dft", "energy_above_hull_meV_per_atom": 120, "magnetic_order": "antiferromagnetic"}, "notes_on_the_results": {"notes": ["Among the atoms of Nb, Vzz lies along 3 different directions.", "By Löwdin's projections, Nb's d orbitals hold 3.00 electrons, and dxy + dx²−y² − (dxz + dyz)/2 − dz² is −0.04, with z along the axis of Vzz. These counts move charge from anions to cations, so they compare only between sites with like neighbours, and to about 0.03 electron. A positive imbalance makes Vzz more positive, but uneven p orbitals, which aren't counted, often outweigh it.", "The remaining notes are on the crystal's structure and ground state.", "The spins lie 7.3 Å or more apart and hardly couple, so they would be paramagnetic at all but the lowest temperatures.", "The electrons with a U may settle in several states, and this is the lowest that a search found in this cell.", "The ground state's band edges weren't searched for again with spin–orbit coupling, so its gap with that may be too wide."]}, "run_times": {"this_property": ["r²SCAN+U single point with electric field gradients (36 atoms, 98 k-points, spin-polarised): 29 s on 16 vCPUs (AMD EPYC).", "r²SCAN+U single point (36 atoms, 98 k-points, spin-polarised): 32 s on 16 vCPUs (AMD EPYC).", "Together these used 16 vCPU-minutes."]}}